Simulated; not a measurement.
{"material": "amorphous Y₀.₇Hf₀.₃O₁.₂N₀.₃ on GaN", "family": "amorphous insulators on GaN and silicon carbide", "design": {"channel": "GaN", "host": "Y", "guest": "Hf", "share": 0.3, "nitrogen": 0.2}, "what": "one cell of amorphous Y₀.₇Hf₀.₃O₁.₂N₀.₃", "formula": "Hf12Y28N12O48", "method": "Quenched from the melt with the learned potential PET-MAD, which also gave the vibrations, and relaxed with its cell in r²SCAN (our DFT code). The gap with vibrations is from one snapshot, so its difference from the gap at rest is noisy. A gap is at Γ. It passes over one filled level for every 20 anions, and up to as many empty ones that are spread over fewer than ten atoms. The optical permittivity is from r²SCAN in VASP.", "check_against_measurements": {"summary": "Barriers for holes were compared with 18 photoemission values from three groups, mostly of simple oxides on GaN. A change of insulator within one group's values was 0.63 eV off, against 1.03 eV for predicting no change, but among the metal oxides alone it was hardly better than predicting no change. Barriers for electrons failed the same check (1.6 eV off, no better than no change), and oxynitrides, the interface's own dipole and the other properties are unchecked.", "properties": {"barrier for holes": {"bar": "missed, with an error in a change of 0.63 eV, where 0.5 was allowed and predicting no change gives 1.03", "least_change_taken_as_resolved": "0.65 eV"}}, "failed": {"barrier for electrons": "an error in a change of 1.63 eV, against a bar of 0.50 and 1.60 for predicting no change"}}, "known_limit": "Against 12 measured cases on GaN and SiC, ten of this method's conduction edges were within about 0.8 eV, as often high as low. MgO's was about 3 eV too low, and that of an oxide of Al and Ti 1.5 eV too high. So a change in the barrier for electrons between insulators was no better than predicting none.", "caveats": ["By our own rule, a cell is partly crystallised if its cations' strongest Bragg peak is over half a perfect crystal's. Glassy ones have 0.15 to 0.4 of it, and some lie between.", "The hybrid's gaps of these glasses can miss those of real films by about 2 eV either way. Silica's is 9.9 eV against a measured 8.9 (Afanas'ev and Stesmans, 2000), and MgO's barriers on GaN are 2.3 eV for holes and 0.1 for electrons, against a measured 1.2 and 2.8 (Supardan and colleagues, 2019)."], "quench_ps": 13.8, "partly_crystallised": false, "density_g_cm3": 6.003, "optical_permittivity_zz": 4.235, "gap_ev": {"r2scan": 3.187, "hse06": 3.976, "dielectric_dependent_pbe0": 4.595, "dielectric_dependent_pbe0_with_vibrations": 4.424}, "cations": {"Hf": {"anions_around": 5.583, "median_bond_angstrom": 2.101}, "Y": {"anions_around": 6.143, "median_bond_angstrom": 2.304}}, "largest_force_left_ev_angstrom": 0.041, "structure_from_learned_potential": {"lattice_angstrom": [[11.56, 0.0, 0.0], [0.0, 11.56, 0.0], [0.0, 0.0, 11.56]], "sites_fractional": [["O", 0.7194, 0.2009, 0.7008], ["Y", 0.3778, 0.9756, 0.6406], ["N", 0.0583, 0.3965, 0.97], ["O", 0.7377, 0.3227, 0.208], ["Y", 0.9197, 0.0078, 0.4692], ["Y", 0.9873, 0.2955, 0.3218], ["N", 0.0669, 0.4105, 0.6732], ["Y", 0.2547, 0.1119, 0.1927], ["O", 0.1106, 0.6956, 0.1892], ["O", 0.3864, 0.3196, 0.5821], ["Hf", 0.9887, 0.0398, 0.2129], ["N", 0.5578, 0.5327, 0.2473], ["Y", 0.9096, 0.261, 0.6666], ["O", 0.6122, 0.1622, 0.4928], ["N", 0.5198, 0.8434, 0.6929], ["Hf", 0.2128, 0.9953, 0.9444], ["Hf", 0.0928, 0.0342, 0.6883], ["Y", 0.2079, 0.21, 0.4736], ["N", 0.3275, 0.8054, 0.5255], ["Y", 0.5299, 0.0148, 0.0735], ["O", 0.4151, 0.0051, 0.2337], ["O", 0.5603, 0.6265, 0.5332], ["Y", 0.9833, 0.5068, 0.5186], ["Hf", 0.5747, 0.3881, 0.1591], ["N", 0.1014, 0.6482, 0.4438], ["O", 0.0259, 0.6723, 0.6917], ["O", 0.327, 0.5334, 0.4819], ["O", 0.9899, 0.8639, 0.8633], ["O", 0.5384, 0.3052, 0.3195], ["Y", 0.6742, 0.5232, 0.6783], ["Y", 0.8714, 0.0178, 0.8912], ["O", 0.6414, 0.4294, 0.9992], ["Hf", 0.5359, 0.6878, 0.1715], ["N", 0.9312, 0.8992, 0.3066], ["N", 0.1102, 0.9993, 0.0911], ["N", 0.6042, 0.7959, 0.3019], ["O", 0.8819, 0.3428, 0.4872], ["O", 0.8416, 0.6401, 0.4707], ["O", 0.0292, 0.1493, 0.5598], ["Y", 0.4196, 0.8556, 0.3591], ["Y", 0.2579, 0.4508, 0.6567], ["Hf", 0.4345, 0.7032, 0.6317], ["Hf", 0.7653, 0.1575, 0.1492], ["O", 0.7762, 0.8999, 0.5485], ["O", 0.0748, 0.6404, 0.9524], ["O", 0.055, 0.8893, 0.5831], ["Y", 0.6647, 0.0147, 0.6636], ["O", 0.6288, 0.395, 0.5376], ["Y", 0.9601, 0.7059, 0.3197], ["Y", 0.4818, 0.4858, 0.9078], ["O", 0.2224, 0.8234, 0.98], ["O", 0.6269, 0.0874, 0.2312], ["O", 0.909, 0.0322, 0.698], ["O", 0.2994, 0.443, 0.8551], ["O", 0.3398, 0.1987, 0.3391], ["O", 0.2207, 0.9257, 0.7708], ["O", 0.8221, 0.4253, 0.7617], ["Y", 0.1997, 0.5315, 0.3358], ["Hf", 0.0299, 0.2291, 0.9853], ["O", 0.5229, 0.6114, 0.7691], ["O", 0.7549, 0.6851, 0.744], ["O", 0.0926, 0.1054, 0.8558], ["Hf", 0.496, 0.1278, 0.3533], ["O", 0.8488, 0.1432, 0.3322], ["O", 0.6588, 0.1603, 0.0092], ["Y", 0.2704, 0.6767, 0.0843], ["O", 0.1332, 0.3791, 0.4275], ["Hf", 0.1653, 0.7464, 0.5626], ["Y", 0.6912, 0.7482, 0.4668], ["O", 0.2369, 0.0992, 0.6213], ["Y", 0.9889, 0.5049, 0.8141], ["O", 0.6015, 0.837, 0.0492], ["O", 0.2653, 0.6517, 0.6942], ["O", 0.5685, 0.3744, 0.7697], ["Y", 0.7116, 0.2978, 0.8766], ["O", 0.9942, 0.4898, 0.2852], ["N", 0.8483, 0.0056, 0.0891], ["Y", 0.1503, 0.7481, 0.8213], ["O", 0.4527, 0.0071, 0.4679], ["Y", 0.0166, 0.8111, 0.057], ["O", 0.2029, 0.2227, 0.0438], ["O", 0.9468, 0.2202, 0.1384], ["O", 0.5012, 0.1067, 0.7052], ["O", 0.3755, 0.7184, 0.2315], ["O", 0.3614, 0.0467, 0.0022], ["Y", 0.8861, 0.8121, 0.6982], ["Y", 0.0034, 0.5398, 0.1054], ["Y", 0.6149, 0.7716, 0.8469], ["Hf", 0.2458, 0.385, 0.0096], ["O", 0.8867, 0.2134, 0.8842], ["Hf", 0.5416, 0.2597, 0.6362], ["O", 0.2131, 0.4976, 0.136], ["O", 0.4176, 0.3731, 0.0646], ["N", 0.8732, 0.7042, 0.1349], ["O", 0.7327, 0.9201, 0.8147], ["Y", 0.4916, 0.4695, 0.4268], ["Y", 0.72, 0.2875, 0.4026], ["O", 0.4514, 0.6428, 0.0164], ["Y", 0.7613, 0.8552, 0.1803], ["N", 0.1026, 0.1328, 0.3174]]}, "structure_after_r2scan": {"lattice_angstrom": [[11.518, -0.033, 0.04], [-0.033, 11.687, -0.008], [0.04, -0.008, 11.441]], "sites_fractional": [["O", 0.7174, 0.1999, 0.7024], ["Y", 0.377, 0.9716, 0.6382], ["N", 0.0542, 0.398, 0.9722], ["O", 0.7386, 0.3203, 0.2053], ["Y", 0.9159, 0.0102, 0.4718], ["Y", 0.9902, 0.2974, 0.3212], ["N", 0.065, 0.4132, 0.6726], ["Y", 0.2601, 0.1145, 0.1905], ["O", 0.1114, 0.6971, 0.1906], ["O", 0.3878, 0.3226, 0.5805], ["Hf", 0.9927, 0.0415, 0.2139], ["N", 0.5565, 0.5279, 0.2479], ["Y", 0.9117, 0.2654, 0.6676], ["O", 0.6136, 0.1635, 0.4935], ["N", 0.5175, 0.8397, 0.6928], ["Hf", 0.2133, 0.9965, 0.944], ["Hf", 0.0926, 0.0341, 0.6864], ["Y", 0.2081, 0.2126, 0.4742], ["N", 0.3262, 0.8053, 0.5248], ["Y", 0.532, 0.0123, 0.0699], ["O", 0.417, 0.003, 0.2318], ["O", 0.5602, 0.6232, 0.5337], ["Y", 0.9807, 0.5089, 0.5137], ["Hf", 0.574, 0.3852, 0.1588], ["N", 0.1015, 0.6501, 0.4448], ["O", 0.0242, 0.6755, 0.6927], ["O", 0.3297, 0.5373, 0.4857], ["O", 0.9866, 0.8645, 0.8645], ["O", 0.5386, 0.2999, 0.3174], ["Y", 0.6727, 0.5234, 0.6783], ["Y", 0.8678, 0.0188, 0.889], ["O", 0.6406, 0.4297, 0.9985], ["Hf", 0.5355, 0.6818, 0.1735], ["N", 0.9309, 0.9019, 0.309], ["N", 0.1155, 0.9982, 0.0944], ["N", 0.6028, 0.7915, 0.3018], ["O", 0.8831, 0.3442, 0.4863], ["O", 0.8414, 0.6448, 0.4739], ["O", 0.0297, 0.1523, 0.5618], ["Y", 0.418, 0.8539, 0.3552], ["Y", 0.257, 0.4527, 0.6549], ["Hf", 0.4321, 0.7, 0.6308], ["Hf", 0.7671, 0.155, 0.1495], ["O", 0.7734, 0.8999, 0.5483], ["O", 0.0782, 0.642, 0.9544], ["O", 0.0541, 0.8896, 0.581], ["Y", 0.6597, 0.0141, 0.6611], ["O", 0.6304, 0.394, 0.5378], ["Y", 0.9603, 0.7123, 0.3225], ["Y", 0.481, 0.4848, 0.9083], ["O", 0.2236, 0.8261, 0.9803], ["O", 0.6304, 0.0799, 0.2309], ["O", 0.9083, 0.029, 0.695], ["O", 0.298, 0.4455, 0.8555], ["O", 0.344, 0.1883, 0.3453], ["O", 0.2191, 0.9259, 0.7694], ["O", 0.8214, 0.4268, 0.7616], ["Y", 0.2039, 0.5379, 0.3357], ["Hf", 0.0294, 0.2311, 0.9833], ["O", 0.5198, 0.6095, 0.7683], ["O", 0.7526, 0.6848, 0.7439], ["O", 0.0919, 0.1041, 0.8554], ["Hf", 0.5011, 0.1209, 0.3544], ["O", 0.8482, 0.1454, 0.3337], ["O", 0.6595, 0.159, 0.0084], ["Y", 0.2696, 0.6771, 0.0804], ["O", 0.139, 0.3826, 0.4257], ["Hf", 0.1628, 0.7476, 0.564], ["Y", 0.6879, 0.7481, 0.4699], ["O", 0.2382, 0.0942, 0.6148], ["Y", 0.9885, 0.5081, 0.8146], ["O", 0.6027, 0.8362, 0.0487], ["O", 0.2629, 0.653, 0.6951], ["O", 0.5678, 0.374, 0.7705], ["Y", 0.7116, 0.2976, 0.8766], ["O", 0.9932, 0.4922, 0.2906], ["N", 0.8503, 0.0058, 0.0892], ["Y", 0.1484, 0.7515, 0.8218], ["O", 0.4706, 0.9959, 0.469], ["Y", 0.0172, 0.8138, 0.0592], ["O", 0.2019, 0.2254, 0.0414], ["O", 0.9485, 0.2178, 0.1378], ["O", 0.497, 0.1072, 0.7033], ["O", 0.3744, 0.711, 0.233], ["O", 0.362, 0.0484, 0.0015], ["Y", 0.8831, 0.8128, 0.6977], ["Y", 0.0015, 0.5441, 0.1096], ["Y", 0.6126, 0.7693, 0.8478], ["Hf", 0.2436, 0.3869, 0.0104], ["O", 0.887, 0.2139, 0.881], ["Hf", 0.5419, 0.2595, 0.637], ["O", 0.2129, 0.5, 0.1362], ["O", 0.4155, 0.3712, 0.066], ["N", 0.8733, 0.7068, 0.137], ["O", 0.7291, 0.9196, 0.8136], ["Y", 0.4908, 0.4652, 0.4292], ["Y", 0.7215, 0.288, 0.4011], ["O", 0.4535, 0.6435, 0.0145], ["Y", 0.7598, 0.8559, 0.1811], ["N", 0.105, 0.138, 0.3155]]}, "run_times": ["r²SCAN and HSE06 on the channel's crystal in our DFT code (4 atoms): 11 s on 16 vCPUs (Intel Xeon).", "melt, quench and vibrations of the glass with PET-MAD, 6 runs (100 atoms): 1,545 to 2,049 s each on 4 vCPUs (AMD EPYC).", "r²SCAN relaxation of the glass in our DFT code, 6 runs (100 atoms): 131 to 316 s each on 16 vCPUs (AMD EPYC, Intel Xeon).", "levels of the glass in our DFT code, once with HSE06 and twice with dielectric-dependent PBE0, 6 runs (100 atoms): 417 to 570 s each on 16 vCPUs (Intel Xeon).", "melt and quench of the insulator on the channel with PET-MAD, 10 runs (284 atoms): 1,032 to 2,130 s each on 16 vCPUs (AMD EPYC, Intel Xeon).", "r²SCAN relaxation of the stack in our DFT code, 10 runs (374 atoms): 495 to 1,016 s each on 16 vCPUs (AMD EPYC, Intel Xeon)."]}